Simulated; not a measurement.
{"formula": "ErNiBC", "space_group": "P4/nmm", "property": "Seebeck coefficient against doping and temperature", "of": {"carriers": "holes"}, "method": {"name": "Boltzmann equation at a constant relaxation time, on HSE06's bands without spin–orbit coupling, as our own script fitted them to its levels and r²SCAN's", "program": "Our DFT code and BoltzTraP2 26.3.1", "known_error": "In our tests on five undoped semimetals at 300 K, it had the wrong sign in two, and missed the measured coefficients by 8 to 79 μV/K, while it gave another, Fe₂VAl, a false gap of about 1 eV. In later tests with our DFT code on ScAs and WSi₂, whose bands overlap by over 1 eV, it had the right signs, and missed their small coefficients by up to 7 μV/K. Our only test on a doped crystal whose bands overlap by over 0.1 eV in r²SCAN was Cu₃SbSe₄, which is really a semiconductor, and there it missed measured coefficients by up to 370 μV/K. Those tests were with spin–orbit coupling."}, "notes": ["Each mass is that of one parabolic band with as many holes and the same conductivity or Seebeck coefficient. Those are of the holes alone, and count the undoped crystal's own among them. The Seebeck mass is null where no such band was found.", "The values without an axis are for grains of all orientations side by side.", "While one sign of carrier conducts, the coefficient depends on how the relaxation time changes with energy, and not on its length. The second set of values has scattering in proportion to the density of states, which in doped crystals missed measurements by more, nearly always falling short, and sometimes had the wrong sign. Among undoped semimetals it had the measured sign in CoSi, NbP, NbAs, TaAs and ScAs, but on r²SCAN's bands not in Fe₂VAl.", "Doping only moves the Fermi level in the static crystal's bands, which is crude at 10²¹ per cm³. Phonon drag and polarons are left out, and whether the crystal can be so doped or so heated isn't calculated.", "The remaining notes are on the crystal's structure and ground state.", "Er is calculated as trivalent, with its 4f electrons held in the core, so their moment and levels are left out. Its PAW file is pslibrary's, regenerated with an added f projector that was set by agreement with VASP."], "caution": "Some of these results are doubtful; see the notes after them.", "structure": {"origin_choice": 2, "cell": {"a": 3.531, "c": 7.51}, "sites": [["Er", "2c", 0.25, 0.25, 0.336], ["Ni", "2a", 0.75, 0.25, 0], ["B", "2c", 0.25, 0.25, 0.8532], ["C", "2c", 0.25, 0.25, 0.6547]], "relaxed_in": "r²SCAN", "starting_structure": "a calculated one from the Open Quantum Materials Database"}, "values": {"seebeck_coefficient_microvolt_per_K": null}, "ground_state": {"method": "r²SCAN", "program": "our DFT code", "energy_above_hull_meV_per_atom": 0, "magnetic_order_without_4f_moments": "none"}, "notes_on_the_results": {"notes": ["The fit to HSE06's levels misses by more than our check allows. So the figures are only a guide, and aren't counted as this crystal's values.", "The bands are r²SCAN's, corrected by a fit to HSE06's own levels at 104 k-points. Near the edges the fit misses a point that is left out of it by about 33 meV, on average.", "The bands have an overlap of 1.65 eV, against an overlap of 1.23 eV in r²SCAN. A narrow gap or an overlap can change much with the method, and these results with it. The 4f electrons of Er are held in the core. That leaves out their moments, which would scatter the carriers, and their levels, which may lie in the gap and trap them.", "Within 0.3 eV of their top, the valence bands have maxima at a point near k = (0.08, 0.08, 0.17) (8 valleys) and at Γ (one valley, 0.14 eV lower). Here k is in the reciprocal axes of the conventional cell. Near the conduction band's bottom the fit misses one of HSE06's own levels by 60 meV. Valleys with a barrier of under 15 meV between them count as one.", "These bands leave out spin–orbit coupling, which our DFT code can't give with the PAW files that we made to hold 4f in the core. It would change the coefficient wherever it splits or moves a band's edge. In VASP's r²SCAN, the bands have an overlap of 1.23 eV with it, and an overlap of 1.16 eV without.", "BoltzTraP2 interpolated the bands from 758 k-points that symmetry leaves distinct, and misses further points in and around the overlap by about 6 meV.", "If the real crystal has a gap, even HSE06 may leave it too narrow or closed, since the structure was relaxed without one, which can move the bonds that set it.", "The undoped crystal's own electrons and holes change the coefficient by 10 μV/K or more up to 10²¹ per cm³ at 300 K, up to 10²¹ at 600 K and up to 10²¹ at 900 K, and the second set's often at heavier doping and lower temperature too. Those values, of which some even have their sign reversed, hang on the overlap, and on giving electrons and holes the same relaxation time.", "The undoped values hang on the overlap, and the coefficient above all on the assumption that electrons and holes have the same relaxation time. At 300, 600 and 900 K the two sets disagree even in its sign, so the bands alone don't settle it.", "No doping that was calculated gives the coefficient the carriers' own sign, so they have no power factor."]}, "run_times": {"this_property": ["Our DFT code, r²SCAN single point with band energies, 7 runs (8 atoms, 576 k-points): from 15 s (bands at 50 k-points) to 39 s (bands at 252 k-points) on 4 vCPUs (Intel Xeon), summing to 2.9 min.", "Our DFT code, r²SCAN single point with band energies (8 atoms, 576 k-points, bands at 261 k-points): 11 s on 16 vCPUs (Intel Xeon).", "Gaussian-process model of a hybrid's correction to the bands, 5 runs: 1 to 2 s each on 4 vCPUs (AMD EPYC), summing to 7 s.", "Our DFT code, HSE06 single point with band energies, 4 runs (8 atoms, 72 k-points, light settings): from 69 s (bands at 20 k-points) to 4.7 min (bands at 28 k-points) on 16 vCPUs, summing to 9.3 min.", "BoltzTraP2, band interpolation and Boltzmann transport (8 atoms, 13 bands, 758 irreducible k-points): 31 s on 4 vCPUs (AMD EPYC).", "BoltzTraP2, band interpolation and search for valleys (8 atoms, 13 bands, 758 irreducible k-points): 24 s on 4 vCPUs (AMD EPYC).", "Together these used 2.8 vCPU-hours."]}}